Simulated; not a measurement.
{"title": "Selective deposition: HfCp(NMe₂)₃ [(cyclopentadienyl)tris(dimethylamido)hafnium] on a layer of the inhibitor BuCCH [1-hexyne] on bare Ru(0001)", "layer": {"each_molecule_binds_by": "BuCCH → C₆H₉* + ½ H₂", "molecules_in_the_full_cell": 10, "molecules_per_nm2": 6.3, "note": "The layer is taken as given here, whether or not it would form and last at a process's temperature."}, "notation": "A star marks what is bound to the surface, and an inhibitor's group is written as its formula in square brackets.", "series": [{"series": "Selective deposition: HfCp(NMe₂)₃ [(cyclopentadienyl)tris(dimethylamido)hafnium] on a layer of BuCCH [1-hexyne] on each surface", "what_changes": "the surface"}, {"series": "Selective deposition: each precursor on a layer of BuCCH [1-hexyne] on bare Ru(0001)", "what_changes": "the precursor"}, {"series": "Selective deposition: HfCp(NMe₂)₃ [(cyclopentadienyl)tris(dimethylamido)hafnium] on a layer of each inhibitor on bare Ru(0001)", "what_changes": "the inhibitor"}], "method": {"slab": "The slab was cut from the bulk crystal, with 4 atomic layers. The lowest 2 are held at the bulk's places. Its pattern was then repeated in a wider cell. Learned potentials proposed the layer's packing. For this record DFT relaxed all but the 50 held atoms of the slab's 250 (Ru₁₀₀C₆₀H₉₀), in a periodic cell of 13.49 by 13.49 Å at 120° (1.57 nm²) that is 35 Å high. Those atoms and that height are the full layer's.", "dft": "Plane-wave PAW DFT, with a cutoff of 510 eV (around which the plane waves fade out), a 2×2 mesh of k-points shifted from Γ by 0.5 and 0.5 of a step, Gaussian smearing of 0.2 eV and a dipole correction. Each gas is one molecule in a box, at the same cutoff. Structures were converged on r²SCAN+rVV10's own forces, to 0.05 eV/Å, or at worst 0.1, unless a doubt says otherwise, by our optimiser, in which a learned potential only chooses the next point. Each energy is then a single point with a search for lower electronic states, magnetic ones included. The values in optB88-vdW and rev-vdW-DF2 are such single points on r²SCAN+rVV10's structures, and not those methods' own minima or saddles.", "search": "The structures were proposed by the potential PET-MAD (PET-MAD-S 1.6, learned from r²SCAN without spin), with D3(BJ) added. For binding, the whole precursor was dropped on the layer from up to 40 starts, and the lowest were briefly annealed with the layer. A reaction's own start counts as bound too, unless the potential's way in to it has a hump that would hinder it. A lower start behind such a hump is noted, or listed as a reaction if it binds by over 1.8 eV. Each search's energies count from the lowest, in DFT, of a few forms of the layer alone, among them any lower one that it had itself made. These reactions were searched, unless a note says otherwise: the sort that is fastest on the clean face and up to two others, at the roomiest places that the layer leaves, and the likeliest of a few sorts of attack on the inhibitor. For each, the precursor was lowered into the layer from up to 40 starts, held with its bonds half made, and annealed. The lowest structures were climbed to saddles, or scanned along those bonds. Where the top was low, the precursor was also drawn back out by stages, to look for a higher point on its way in. DFT then converged the best path's top and its products, but didn't follow the path between them. A saddle has a negative curvature in DFT along the reacting bonds, and may have soft unstable motions besides. Where none was reached, the top is a structure that springs held, without the springs' energy, which can lie above or below the true saddle. Where the way in has a top too, the values are for the one whose free energy at 500 K is estimated to be higher, and each rate takes whichever is higher by its own method and temperature. A second learned potential also annealed some of the best structures, and its structure is used where DFT found that clearly lower. A lower pose or path, or another reaction altogether, may exist.", "states": "All of these are r²SCAN+rVV10's, unless a key names another method. An atom's number is its place in the cell, and a bonded neighbour is any atom within about 1.3 times the sum of the covalent radii, which at a saddle can be a mere contact. Energies count from the surface before the step, with any arriving gas far away. The dipole is the whole cell's, and is positive where its positive end is on top. The room above a site is the mean distance to the inhibitors' nearest heavy atom from points 1.5, 3 and 4.5 Å above it, each counted up to 6 Å.", "rates": "Rates are by transition-state theory, from each named method's energies on r²SCAN+rVV10's structures, with a value for each temperature. The spread is the range of the methods' logarithms. rev-vdW-DF2 and optB88-vdW are close kin, so their agreement shows little. Gases are ideal, with their translation, rigid rotation, symmetry number and spin. Estimated vibrations come from a rule of ours, which turns a gas's rigid motions into soft vibrations and is fitted to calculated ones, so their prefactors are only typical ones. On 919 calculated states, most of them outside that fit, it misses the free energy's thermal part by 12% on average (about 13-fold in a rate at 280 °C), and by far more with bulky ligands, so it's shifted to match a like calculated state where there is one. For a bulky precursor that is bonded or reacting on an insulator's layer, that shift instead comes from fits of ours to how tightly its structure is held, made on about 4,000 calculated states. With each face left out in turn, they miss those states' thermal part by 5% on average (about threefold in a rate at 250 °C). They're less sure in the most crowded states, and at a top that is no saddle. On a conductor's layer the same fits are used, and are less sure, since they were made on insulators. They're corrected there by half of their mean miss on the clean face, for that precursor or else for others. Every site is taken to cover 0.2 nm², to match the calculated one, to ignore its neighbours and to trap each molecule that strikes it while it's empty. Desorption follows from that by detailed balance. “At once” marks a constant over kT/h, about 10¹³ s⁻¹, where this theory fails and no spread is given. A reaction's rate is how fast an unreacted site is converted for good, if that were its only reaction. A product can fall back until its by-product leaves, or until a further step uses it up, which is assumed to take a second. Only the time that a site spends unreacted is counted, so a rate can exceed that step's. An H atom that splits off an arriving molecule on a metal is assumed not to return. The rate includes the wait for a molecule, so it can't exceed the collisions, and methods that all reach that limit may still differ on the barrier. Tunnelling, other conformers and a weakly bound molecule's free gliding are left out, so the spread isn't the whole error. These are single steps on an ideal face, and not rates of growth."}, "known_errors": ["This method's transition states missed our check against measurements: r²SCAN+rVV10 put 18 of 19, mostly of small molecules on silicon and metals, lower against the gas than experiments do, and was off by 0.38 eV on average (76% of their mean size, or 3.7 decades in a rate at 250 °C), and rev-vdW-DF2 by 0.30 eV (59%). A second check judged r²SCAN+rVV10's mean errors by pass marks that we fixed beforehand. Its measurements are mostly of small molecules, and its desorptions mostly of weakly bound ones, near 200 K. The 55 free-energy barriers to desorption from metals were 22% off, mostly too high, which passes, but is no better than guessing one value for all (rev-vdW-DF2 was 30% off, mostly too low, and misses). Without Au and Ag r²SCAN+rVV10's error is 32%, which would miss. The 31 on bare oxides and graphite were 18% off, which passes (rev-vdW-DF2 was 29% off, and misses). The 20 prefactors of desorption were 1.5 decades off, mostly too high, which only just passes, but is no better than guessing one value for all. The 16 free-energy barriers to a first reaction on metals were 26% off, mostly too low, which misses (rev-vdW-DF2 was 26% off, mostly too low, and misses). The 14 free-energy barriers to a layer's decomposition on metals were 51% off, mostly too high, which misses, and is no better than guessing one value for all (rev-vdW-DF2 was 50% off, and misses). The worst was four times too high, in a perfect layer that left its fragments no free site, and 3 more layers gave no value. The 10 chances that a precursor reacts at a collision were 4.2 decades off, too high in 8, which misses, and is no better than guessing one value for all (rev-vdW-DF2 was 4.0 decades off, too high in 8, and misses). About half of those references are our estimates from the dose that saturates a face, whereas the calculation is for its best site. The 12 chances that H₂ or CH₄ reacts at a collision with a metal were 1.6 decades off, too high in 12, which passes (rev-vdW-DF2 was 1.0 decades off, too high in 10, and passes). The 43 full layers' densities were 27% off, which misses. On metals the outcome was right for 42 of 43 molecules that react on heating, and 18 of 27 that leave whole, which misses. Another 5 of its slowest cases hadn't ended. No rate was checked for a precursor of Mo, Ru or Hf, on a native oxide, or for any precursor on a layer.", "The layer is one packing in a small periodic cell, on an ideal slab, and a missing molecule repeats in every cell. A real layer has a range of gaps, and boundaries and dirt, and can spread aside to make room. A co-reactant can also change it, as by hydrolysing a silane's remaining ligands. So these numbers don't say whether a real film grows. No barrier in a layer has been checked against a measurement.", "Forty cases on layers were searched again, from another seed and with twice the effort. In r²SCAN+rVV10, 76 bound states moved by 0.06 eV on average (5% of the binding), and three were lower by 0.2 to 0.9 eV. 126 reactions' tops moved by 0.15 eV (13% of their mean distance from the gas's level): 12 were lower by 0.2 to 1.3 eV, and 14 higher by 0.2 to 1.0. So the fastest rate at 250 °C moved over a hundredfold on 17 of 75 faces. Both searches share their potentials and their rules for sites, and can miss the same path.", "Outside the rates, energies are electronic ones, extrapolated to no smearing, with no zero-point, thermal or entropy terms and no spin–orbit coupling. They hold for this slab and coverage, and the slab's size wasn't varied for this case.", "These are calculated steps on ideal slabs, and no forecast of whether or where a film grows, even where the methods agree. A rule that we built on such steps called 22 of 50 published cases of selective deposition rightly (44%), where always saying “no selectivity” gets 25."], "on_the_full_layer": {"the_layer_alone": {"room_above_the_roomiest_site_Å": 1.7, "work_function_eV": 3.33, "dipole_e_Å": 1.6}, "binding": {"value": {"quantity": "adsorption energy of the whole precursor, which is negative where it binds", "eV": {"r²SCAN+rVV10": -0.63, "optB88-vdW": -0.81, "rev-vdW-DF2": -0.53}, "agreement": "The slab's 3 methods with dispersion agree on the sign, and span 0.28 eV, or 44% of r²SCAN+rVV10's value."}, "held_by": "no bond or hydrogen bond, going by distances", "shortest_distances_Å": {"its H to an inhibitor's H": 2.16}, "height_of_its_Hf_above_the_undisturbed_layer's_highest_heavy_atom_Å": 4.1, "bader_charge_of_the_bound_molecule_e": 0.01}, "reactions": [{"sort": "scission of one of its C–H bonds", "equation": "HfCp(NMe₂)₃ → C₁₁H₂₂HfN₃* + H*, by C–H scission"}, {"sort": "scission of its Hf–NMe₂ bond", "equation": "HfCp(NMe₂)₃ → Hf(C₅H₅)(NMe₂)₂* + NMe₂*"}], "not_searched": ["No attack on the inhibitor was searched, since none of the usual sorts suits it and this precursor."], "rates": {"celsius": [150, 250, 350], "gas_pressure_Pa": 10, "log10_collisions_with_a_site_per_second": [4.1, 4.1, 4.0], "the_whole_molecule": {"vibrations": "estimated", "entropy_of_adsorption_J_per_mol_K_at_250_C_and_1_bar": -215, "desorption": {"log10_rate_constant_per_second": {"r²SCAN+rVV10": ["at once", "at once", "at once"], "rev-vdW-DF2": ["at once", "at once", "at once"], "optB88-vdW": [10.8, 12.4, "at once"]}}, "log10_share_of_sites_taken_if_it_did_not_react": {"r²SCAN+rVV10": [-8.9, -10.1, -10.9], "rev-vdW-DF2": [-10.0, -11.0, -11.7], "optB88-vdW": [-6.7, -8.4, -9.5], "spread": [3.3, 2.6, 2.2]}}, "reactions": [{"equation": "HfCp(NMe₂)₃ → C₁₁H₂₂HfN₃* + H*, by C–H scission"}, {"equation": "HfCp(NMe₂)₃ → Hf(C₅H₅)(NMe₂)₂* + NMe₂*"}]}}, "on_the_layer_with_one_molecule_missing": {"the_layer_alone": {"room_above_the_roomiest_site_Å": 2.8, "work_function_eV": 3.42, "dipole_e_Å": 1.52}, "binding": {"value": {"quantity": "adsorption energy of the whole precursor, which is negative where it binds", "eV": {"r²SCAN+rVV10": -0.59, "optB88-vdW": -0.78, "rev-vdW-DF2": -0.52}, "agreement": "The slab's 3 methods with dispersion agree on the sign, and span 0.26 eV, or 44% of r²SCAN+rVV10's value."}, "held_by": "no bond or hydrogen bond, going by distances", "shortest_distances_Å": {"its Hf to an inhibitor's H": 3.48}, "height_of_its_Hf_above_the_undisturbed_layer's_highest_heavy_atom_Å": 3.8, "bader_charge_of_the_bound_molecule_e": 0.02}, "reactions": [{"sort": "scission of one of its C–H bonds", "equation": "HfCp(NMe₂)₃ → C₁₁H₂₂HfN₃* + H*, by C–H scission"}, {"sort": "scission of its Hf–NMe₂ bond", "equation": "HfCp(NMe₂)₃ → Hf(C₅H₅)(NMe₂)₂* + NMe₂*"}], "not_searched": ["No attack on the inhibitor was searched, since none of the usual sorts suits it and this precursor."], "rates": {"celsius": [150, 250, 350], "gas_pressure_Pa": 10, "log10_collisions_with_a_site_per_second": [4.1, 4.1, 4.0], "the_whole_molecule": {"vibrations": "estimated", "entropy_of_adsorption_J_per_mol_K_at_250_C_and_1_bar": -215, "desorption": {"log10_rate_constant_per_second": {"r²SCAN+rVV10": ["at once", "at once", "at once"], "rev-vdW-DF2": ["at once", "at once", "at once"], "optB88-vdW": [11.1, 12.7, "at once"]}}, "log10_share_of_sites_taken_if_it_did_not_react": {"r²SCAN+rVV10": [-9.2, -10.4, -11.2], "rev-vdW-DF2": [-10.2, -11.2, -11.8], "optB88-vdW": [-7.0, -8.6, -9.7], "spread": [3.2, 2.6, 2.1]}}, "reactions": [{"equation": "HfCp(NMe₂)₃ → C₁₁H₂₂HfN₃* + H*, by C–H scission"}, {"equation": "HfCp(NMe₂)₃ → Hf(C₅H₅)(NMe₂)₂* + NMe₂*"}]}}, "run_times": ["annealing of the layer with the learned potential PET-MAD and D3(BJ), 2 runs (235 to 250 atoms): 808 to 1,422 s each on 16 vCPUs (AMD EPYC).", "search for the precursor's poses on the layer with the learned potential PET-MAD and D3(BJ) (288 atoms): 1,226 s on 32 vCPUs (AMD EPYC).", "search for the precursor's reaction in the layer with the learned potential PET-MAD and D3(BJ), 2 runs (288 atoms): 1,509 to 2,242 s each on 32 vCPUs (AMD EPYC, Intel Xeon).", "r²SCAN+rVV10 relaxation of a molecule in the DFT code, with the learned potential PET-MAD choosing the steps (38 atoms): 99 s on 16 vCPUs (AMD EPYC).", "r²SCAN+rVV10 single point of a molecule in the DFT code, with a search for lower electronic states (38 atoms): 65 s on 16 vCPUs (AMD EPYC).", "r²SCAN+rVV10 relaxation, with the learned potential PET-MAD choosing the steps, 2 runs (288 atoms): 393 to 1,179 s each on 32 vCPUs (Intel Xeon).", "anneals by molecular dynamics, and relaxations with a learned potential, and not DFT, 2 runs (273 to 288 atoms): 93 to 161 s each on one shared H100.", "r²SCAN+rVV10 relaxation, with the learned potential PET-MAD choosing the steps, 6 runs (235 to 273 atoms): 194 to 1,011 s each on 16 vCPUs (AMD EPYC, Intel Xeon).", "r²SCAN+rVV10 single point, with a search for lower electronic states, 4 runs (250 to 288 atoms): 1,311 to 5,586 s each on 32 vCPUs (AMD EPYC, Intel Xeon).", "r²SCAN+rVV10 held relaxation, with the learned potential PET-MAD choosing the steps, 2 runs (288 atoms): 589 to 835 s each on 32 vCPUs (AMD EPYC, Intel Xeon).", "rev-vdW-DF2 single point, with a search for lower electronic states, 4 runs (250 to 288 atoms): 570 to 2,414 s each on 32 vCPUs (AMD EPYC, Intel Xeon).", "optB88-vdW single point, with a search for lower electronic states, 4 runs (250 to 288 atoms): 524 to 1,190 s each on 32 vCPUs (AMD EPYC, Intel Xeon).", "rev-vdW-DF2 single point of a molecule in the DFT code, with a search for lower electronic states (38 atoms): 35 s on 16 vCPUs (AMD EPYC).", "optB88-vdW single point of a molecule in the DFT code, with a search for lower electronic states (38 atoms): 25 s on 16 vCPUs (AMD EPYC).", "search for the precursor's poses on the layer with the learned potential PET-MAD and D3(BJ) (273 atoms): 2,068 s on 16 vCPUs (Intel Xeon).", "search for the precursor's reaction in the layer with the learned potential PET-MAD and D3(BJ), 2 runs (273 atoms): 4,208 to 10,037 s each on 16 vCPUs (AMD EPYC, Intel Xeon).", "r²SCAN+rVV10 single point, with a search for lower electronic states, 4 runs (235 to 273 atoms): 2,738 to 4,876 s each on 16 vCPUs (AMD EPYC, Intel Xeon).", "r²SCAN+rVV10 held relaxation, with the learned potential PET-MAD choosing the steps, 2 runs (273 atoms): 1,205 to 1,871 s each on 16 vCPUs (Intel Xeon).", "rev-vdW-DF2 single point, with a search for lower electronic states, 4 runs (235 to 273 atoms): 1,253 to 1,875 s each on 16 vCPUs (AMD EPYC, Intel Xeon).", "optB88-vdW single point, with a search for lower electronic states, 4 runs (235 to 273 atoms): 1,143 to 1,185 s each on 16 vCPUs (AMD EPYC)."]}